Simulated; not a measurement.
{"material": "amorphous Al₂O₃", "defect": "Pb in place of Al", "method": "These results are calculated by density functional theory, in the hybrid HSE06 unless a key names another functional. The film is modelled by 6 periodic cells, with no surface, which were chosen from 8 for a low energy and a wide gap. First the learned potential PET-MAD-S 1.6 quenched them from the melt at about 60 K/ps, with springs to keep hot anions from pairing. r²SCAN then aged each by keeping whichever of over 100 local disturbances lowered it, and r²SCAN+rVV10 relaxed it to zero stress. Plain r²SCAN then relaxed its atoms once more. Each site is a random Al atom of a cell. The film only relaxes about the defect, and isn't melted or annealed with it, so an impurity that was there during growth may be bonded otherwise. Our plane-wave PAW DFT code relaxed each charge at fixed volume and spin, first in r²SCAN (500 eV) from distorted starts and from the neighbouring charges' structures, and then in HSE06 (450 eV) from the best of those, at the k-point (¼, ¼, ¼), with Γ too for the band edges. Spin–orbit coupling and zero-point motion are left out. Charged cells have Kumagai and Oba's correction, and vertical levels that of Gake et al., both in our own code, with the film's dielectric constants from perturbation theory in r²SCAN, at Γ in one to three of its cells.", "known_error": "In our tests, mostly on vacancies, H and main-group guests in oxides and nitrides, a site's thermodynamic level in HSE06 moved by 0.05 eV in VASP at the same structures (root mean square), by 0.2 in a cell four times as large, and by 0.2 with 60% more starts, which moved a mean of six sites by 0.1. Most hardly moved, and a few by 1 eV or more. Those starts moved HSE06's vertical levels by 0.4 eV, and formation energies in both HSE06 and r²SCAN by 0.2, apart from two sites in Si₃N₄. Where we compared them, HSE06's gaps of such cells lay from about 1.5 eV under measured ones (SiO₂ and AlN) to about 1 over (Nb₂O₅), so whether a level near an edge is in a real film's gap isn't settled.", "check_against_measurements": "In HSE06, eleven vertical levels in amorphous oxides were 0.9 eV from measured absorption, photoemission and detrapping energies (root mean square), which misses our bar of 0.6, though an absorption also has the attraction that these leave out. The error in a change was 1.2 eV, against 2.1 for predicting none. HSE06's thermodynamic levels in two silicate glasses failed against redox potentials in melts: under 80% of pairs were in order, and changes were worse than predicting none. A melt compensates each charge and these cells don't, and the errors follow the defect's charge, by about 1 eV for each unit.", "definitions": "A level is the Fermi level at which two relaxed charges are equal in energy, whatever barrier lies between them. A vertical level keeps the atoms of its first charge, and has no attraction between electron and hole. Each method's edges are its own highest filled and lowest empty levels of the same cell with nothing added. They can be tail states, and they and the film's own traps can lie on the miscoordinated atoms that a fast quench leaves. U is the level at which a charge gains an electron less that at which it loses one. It is given only at sites where every carrier is on or beside the defect, and the spin on the Pb changes in both steps with no bond between anions made or broken, so its mean needn't be the difference of the mean levels. A carrier counts as spread if under about half of it lies in a sphere of 15 atoms' volume. So small a cell can't hold a shallow, hydrogen-like state. A state with no unpaired electron is spin-restricted. Each method has its own state of each charge, which is the lowest that it found, except that one with a spread carrier has to be 0.7 eV lower to count, and one with a carrier trapped elsewhere 0.5 eV. Charges that weren't tried can be lower, as the film itself can trap further carriers. A bond is any contact within 0.45 Å of the covalent radii's sum that no third atom bridges at over 80°. Formation energies have the Fermi level at the method's own valence edge, and exchange atoms with fcc Pb and fcc Al. They leave out what the glass itself gained, where undoing the defect shows a gain. If the Pb held all the change, its formal valence would be the charge plus 3. An atom's spin or share is that in its Voronoi cell.", "charges_tried": ["+1", "0", "−1"], "site": "2 of 6", "place_angstrom": [10.36, 4.73, 2.03], "bonds_of_the_Al_that_was_there_in_r2scan": "O at 1.77, O at 1.80, O at 1.85, O at 1.85, O at 1.96, O at 2.26 Å", "the_host_cells_atoms_by_number_of_bonds_in_r2scan": {"Al": {"4": 15, "5": 23, "6": 6}, "O": {"3": 53, "4": 13}}, "structure_before_relaxing_made_from_the_r2scan_host": {"lattice_angstrom": [[10.613, 0.201, -0.081], [0.205, 10.437, 0.081], [-0.082, 0.079, 10.507]], "positions_angstrom": {"Al1": [0.09, 1.56, 0.84], "Al2": [6.08, 9.12, 5.41], "Al3": [9.08, 7.19, 0.72], "Al4": [10.92, 10.19, 6.19], "Al5": [1.1, 4.56, 4.69], "Al6": [6.62, 8.23, 0.24], "Al7": [9.06, 8.56, 5.36], "Al8": [1.17, 6.33, 0.69], "Al9": [4.14, 3.89, 6.07], "Al10": [7.08, 5.2, 1.77], "Al11": [8.58, 2.74, 2.85], "Al12": [2.58, 0.48, 10.49], "Al13": [9.51, 4.34, 10.03], "Al14": [2.22, 7.5, 3.26], "Al15": [2.23, 0.08, 2.8], "Al16": [2.49, 2.92, 2.47], "Al17": [5.13, 1.25, 6.06], "Al18": [7.21, 7.86, 8.08], "Al19": [0.53, 5.56, 7.91], "Al20": [8.42, 10.6, 7.16], "Al21": [1.73, 3.21, 9.79], "Al22": [7.7, 0.56, 4.2], "Al23": [4.94, 3.39, 0.65], "Al24": [4.23, 6.46, 1.15], "Al25": [4.42, 6.78, 4.52], "Al26": [8.57, 10.39, 1.24], "Al27": [3.4, 0.84, 7.99], "Al28": [3.11, 9.39, 5.75], "Al29": [7.22, 7.48, 3.51], "Al30": [3.38, 5.25, 9.05], "Al31": [4.31, 8.61, 8.99], "Al32": [5.32, 0.55, 1.58], "Al33": [9.28, 2.84, 5.79], "Al34": [1.35, 7.0, 5.89], "Al35": [0.6, 8.96, 0.97], "Al36": [8.89, 1.88, 8.99], "Al37": [0.77, 8.59, 8.83], "Al38": [8.07, 4.79, 7.88], "Al39": [5.87, 0.5, 9.29], "Al40": [1.98, 2.05, 5.36], "Al41": [5.67, 2.74, 3.42], "Al42": [5.21, 6.2, 7.2], "Al43": [8.29, 5.3, 4.63], "O44": [8.32, 8.74, 7.01], "O45": [2.55, 9.13, 3.89], "O46": [5.61, 7.96, 4.1], "O47": [4.9, 7.86, 0.37], "O48": [7.68, 9.16, 4.2], "O49": [2.32, 1.61, 3.64], "O50": [1.3, 4.11, 2.92], "O51": [4.42, 4.56, 7.69], "O52": [2.65, 3.84, 5.13], "O53": [8.09, 3.51, 9.12], "O54": [4.93, 5.49, 5.53], "O55": [3.56, 0.18, 1.6], "O56": [6.92, 5.65, 3.52], "O57": [7.93, 7.68, 9.81], "O58": [6.89, 6.04, 7.9], "O59": [4.64, 10.19, 5.4], "O60": [0.76, 0.08, 1.77], "O61": [8.58, 7.0, 4.72], "O62": [9.1, 1.82, 7.19], "O63": [3.36, 1.94, 6.51], "O64": [9.35, 4.43, 3.54], "O65": [6.83, 9.94, 0.89], "O66": [7.57, 0.63, 8.7], "O67": [8.4, 4.39, 6.17], "O68": [5.33, 2.82, 5.15], "O69": [6.1, 9.01, 8.99], "O70": [10.71, 7.76, 10.08], "O71": [4.14, 6.87, 8.51], "O72": [3.13, 7.54, 5.64], "O73": [3.75, 6.57, 2.88], "O74": [10.49, 2.8, 9.6], "O75": [10.85, 8.54, 5.49], "O76": [1.85, 2.16, 0.93], "O77": [9.48, 8.92, 1.32], "O78": [8.15, 2.31, 4.53], "O79": [1.4, 6.33, 4.22], "O80": [1.78, 4.55, 8.55], "O81": [2.77, 6.14, 10.64], "O82": [0.5, 5.4, 6.19], "O83": [0.35, 2.83, 5.37], "O84": [1.73, 7.82, 1.67], "O85": [5.88, 7.9, 6.69], "O86": [1.59, 0.27, 5.76], "O87": [7.36, 7.29, 1.71], "O88": [10.36, 6.49, 1.81], "O89": [0.6, 4.6, 0.35], "O90": [8.48, 0.91, 2.59], "O91": [5.16, 1.19, 7.84], "O92": [9.6, 5.42, 8.55], "O93": [9.32, 0.88, 0.03], "O94": [9.36, 10.47, 5.44], "O95": [4.26, 3.12, 2.33], "O96": [1.21, 7.22, 7.77], "O97": [6.96, 3.41, 2.33], "O98": [9.81, 3.02, 1.61], "O99": [6.74, 0.37, 5.86], "O100": [2.28, 1.61, 9.1], "O101": [5.49, 5.13, 0.93], "O102": [5.94, 1.0, 3.18], "O103": [5.6, 1.76, 0.26], "O104": [8.56, 5.19, 0.74], "O105": [3.3, 9.5, 7.62], "O106": [3.5, 3.78, 10.14], "O107": [4.25, 10.33, 9.73], "O108": [1.6, 9.6, 10.1], "O109": [10.49, 9.99, 7.86], "Pb110": [10.36, 4.73, 2.03]}}, "gap_in_hse06_ev": 5.55, "gap_in_r2scan_ev": 4.45, "levels": [{"charges": "+1/0", "above_valence_edge_in_hse06_ev": 2.83, "below_conduction_edge_in_hse06_ev": 2.72, "above_valence_edge_in_r2scan_ev": 1.92}, {"charges": "0/−1", "above_valence_edge_in_hse06_ev": 1.68, "below_conduction_edge_in_hse06_ev": 3.87, "above_valence_edge_in_r2scan_ev": 0.74}, {"charges": "+1/−1", "above_valence_edge_in_hse06_ev": 2.25, "below_conduction_edge_in_hse06_ev": 3.3, "above_valence_edge_in_r2scan_ev": 1.33}], "vertical_levels": [{"from_charge": "+1", "to_charge": "0", "above_valence_edge_in_hse06_ev": 4.44, "below_conduction_edge_in_hse06_ev": 1.11}, {"from_charge": "0", "to_charge": "+1", "above_valence_edge_in_hse06_ev": 1.3, "below_conduction_edge_in_hse06_ev": 4.26}, {"from_charge": "0", "to_charge": "−1", "above_valence_edge_in_hse06_ev": 4.16, "below_conduction_edge_in_hse06_ev": 1.39}, {"from_charge": "−1", "to_charge": "0", "above_valence_edge_in_hse06_ev": 0.33, "below_conduction_edge_in_hse06_ev": 5.22}], "u_by_charge_in_hse06_ev": {"0": -1.15}, "states_in_hse06": [{"charge": "+1", "unpaired_electrons": 0, "lowest_of_the_charges_tried_at_fermi_levels": "below 2.25 eV", "formation_energy_in_r2scan_ev": 6.69, "correction_included_in_hse06_ev": 0.47, "bonds_of_the_added_Pb": "O at 2.01, O at 2.06, O at 2.09, O at 2.09, O at 2.41, O at 2.46, O at 2.50 Å", "other_minima": [{"uncorrected_energy_over_this_in_hse06_ev": 0.18, "unpaired_electrons": 0}], "unpaired_electrons_tried_in_either_method": [0], "starts": {"HSE06": 2, "r²SCAN": 8}, "largest_force_ev_per_angstrom": 0.021, "relaxed_positions_of_atoms_that_moved_over_0.15_angstrom": {"Al1": [0.13, 1.77, 0.83], "Al3": [8.74, 7.34, 0.83], "Al5": [1.11, 4.35, 4.94], "Al6": [6.48, 8.33, 0.18], "Al8": [1.38, 6.45, 0.34], "Al12": [2.57, 0.3, 10.53], "Al13": [9.51, 4.43, 10.25], "Al21": [1.86, 3.12, 9.75], "Al26": [8.58, 10.51, 1.13], "Al29": [7.4, 7.46, 3.47], "Al35": [0.6, 8.9, 0.82], "Al37": [0.96, 8.57, 8.71], "Al43": [8.11, 5.27, 4.85], "O45": [2.48, 9.1, 3.74], "O47": [4.78, 7.93, 0.3], "O50": [1.33, 4.01, 3.17], "O52": [2.7, 3.75, 5.26], "O53": [8.09, 3.58, 9.3], "O60": [0.98, 0.11, 1.44], "O61": [8.39, 6.94, 5.09], "O63": [3.32, 1.77, 6.54], "O64": [9.29, 4.32, 3.93], "O67": [8.29, 4.31, 6.33], "O70": [10.78, 7.79, 9.93], "O72": [3.04, 7.49, 5.45], "O74": [10.59, 3.03, 9.67], "O76": [1.84, 2.44, 1.0], "O77": [9.47, 9.04, 1.06], "O79": [1.21, 6.25, 4.16], "O80": [1.78, 4.61, 8.7], "O81": [2.93, 6.1, 10.6], "O83": [0.38, 2.72, 5.52], "O84": [1.37, 7.55, 1.74], "O86": [1.57, 0.15, 5.65], "O87": [7.04, 7.41, 1.66], "O88": [9.3, 7.1, 2.58], "O89": [0.44, 5.03, 0.61], "O93": [9.37, 1.06, 0.02], "O98": [9.74, 3.19, 1.59], "O100": [2.21, 1.46, 9.18], "O104": [8.51, 5.41, 0.81], "O106": [3.6, 3.71, 10.02], "O108": [1.89, 9.27, 10.09], "O109": [10.69, 10.03, 7.88], "Pb110": [10.36, 5.39, 2.49]}}, {"charge": "0", "unpaired_electrons": 1, "carriers": "on or beside the defect", "formation_energy_in_r2scan_ev": 8.61, "bonds_of_the_added_Pb": "O at 2.18, O at 2.19, O at 2.21, O at 2.27, O at 2.47, O at 2.52 Å", "atoms_with_most_spin": [{"atom": "Pb110", "spin": 0.3}, {"atom": "O88", "spin": 0.23, "from_the_added_atom_angstrom": 2.2, "bonds": "Al at 1.83, Al at 1.89, Pb at 2.19 Å"}, {"atom": "O89", "spin": 0.13, "from_the_added_atom_angstrom": 2.3, "bonds": "Al at 1.71, Al at 1.83, Pb at 2.27 Å"}, {"atom": "O50", "spin": 0.11, "from_the_added_atom_angstrom": 2.2, "bonds": "Al at 1.70, Al at 1.79, Pb at 2.18 Å"}], "other_minima": [{"uncorrected_energy_over_this_in_hse06_ev": -0.09, "unpaired_electrons": 1, "carriers": "some trapped elsewhere in the film"}], "unpaired_electrons_tried_in_either_method": [1], "starts": {"HSE06": 2, "r²SCAN": 17}, "largest_force_ev_per_angstrom": 0.029, "relaxed_positions_of_atoms_that_moved_over_0.15_angstrom": {"Al1": [0.1, 1.75, 0.83], "Al3": [8.66, 7.35, 0.9], "Al5": [1.13, 4.36, 4.93], "Al6": [6.44, 8.35, 0.18], "Al7": [8.99, 8.51, 5.49], "Al8": [1.37, 6.41, 0.33], "Al13": [9.51, 4.43, 10.27], "Al26": [8.58, 10.49, 1.13], "Al29": [7.39, 7.45, 3.47], "Al35": [0.6, 8.89, 0.79], "Al37": [1.01, 8.58, 8.7], "Al38": [8.07, 4.83, 8.03], "Al43": [8.1, 5.27, 4.86], "O44": [8.34, 8.86, 7.14], "O45": [2.5, 9.08, 3.73], "O47": [4.73, 7.96, 0.28], "O50": [1.39, 3.98, 3.19], "O52": [2.69, 3.76, 5.34], "O53": [8.09, 3.59, 9.31], "O57": [7.8, 7.76, 9.85], "O60": [0.94, 0.09, 1.48], "O61": [8.34, 6.93, 5.17], "O63": [3.31, 1.73, 6.53], "O64": [9.27, 4.26, 3.97], "O67": [8.24, 4.3, 6.35], "O70": [10.84, 7.8, 9.9], "O74": [10.57, 2.99, 9.64], "O76": [1.84, 2.37, 0.99], "O77": [9.47, 9.03, 1.02], "O81": [2.93, 6.11, 10.59], "O83": [0.38, 2.72, 5.52], "O84": [1.36, 7.54, 1.73], "O86": [1.56, 0.14, 5.63], "O87": [6.9, 7.36, 1.65], "O88": [9.09, 7.25, 2.68], "O89": [0.51, 4.94, 0.48], "O93": [9.37, 1.03, 0.0], "O98": [9.71, 3.17, 1.56], "O104": [8.49, 5.45, 0.8], "O108": [1.89, 9.33, 10.1], "O109": [10.73, 10.03, 7.87], "Pb110": [10.36, 5.48, 2.5]}}, {"charge": "−1", "unpaired_electrons": 0, "carriers": "on or beside the defect", "lowest_of_the_charges_tried_at_fermi_levels": "above 2.25 eV", "formation_energy_in_r2scan_ev": 9.34, "correction_included_in_hse06_ev": -0.1, "bonds_of_the_added_Pb": "O at 2.06, O at 2.19, O at 2.41, Al at 2.87, Al at 3.04 Å", "unpaired_electrons_tried_in_either_method": [0, 2], "starts": {"HSE06": 1, "r²SCAN": 31}, "largest_force_ev_per_angstrom": 0.014, "relaxed_positions_of_atoms_that_moved_over_0.15_angstrom": {"Al3": [9.43, 6.74, -0.33], "Al5": [0.83, 4.53, 4.49], "Al7": [8.93, 8.59, 5.54], "Al8": [1.36, 5.56, 1.18], "Al11": [8.74, 2.86, 2.88], "Al13": [9.56, 4.07, 10.51], "Al15": [2.35, 0.16, 2.67], "Al20": [8.25, 10.73, 7.12], "Al26": [8.71, 10.38, 1.32], "Al29": [7.1, 7.42, 3.65], "Al31": [4.17, 8.59, 9.25], "Al32": [5.49, 0.59, 1.59], "Al35": [0.83, 8.67, 0.72], "Al37": [1.13, 8.55, 8.63], "Al38": [8.14, 4.87, 8.07], "Al43": [8.32, 5.28, 4.83], "O44": [8.24, 8.91, 7.16], "O45": [2.52, 9.23, 3.77], "O49": [2.25, 1.69, 3.53], "O50": [1.61, 4.44, 2.63], "O52": [2.52, 3.89, 5.05], "O53": [8.28, 3.51, 9.17], "O55": [3.75, 0.21, 1.6], "O56": [7.04, 5.59, 3.61], "O60": [1.17, -0.04, 1.25], "O61": [8.28, 6.98, 5.18], "O64": [9.58, 4.54, 3.82], "O65": [6.97, 9.9, 1.05], "O67": [8.42, 4.36, 6.37], "O70": [10.67, 8.03, 9.77], "O72": [2.99, 7.57, 5.42], "O74": [10.55, 2.63, 9.56], "O77": [9.84, 9.09, 1.44], "O79": [1.2, 6.42, 4.13], "O80": [1.87, 4.43, 8.37], "O81": [2.82, 5.95, 10.77], "O84": [1.61, 7.54, 1.8], "O86": [1.53, 0.28, 5.62], "O87": [7.15, 7.25, 1.85], "O88": [10.3, 6.36, 1.19], "O89": [0.73, 4.41, 0.01], "O90": [8.64, 0.94, 2.67], "O92": [9.6, 5.79, 8.61], "O96": [1.37, 7.09, 7.67], "O97": [7.11, 3.47, 2.35], "O100": [2.21, 1.47, 9.13], "O104": [8.37, 5.2, 0.46], "O106": [3.57, 3.66, 10.06], "O108": [2.24, 9.07, 9.99], "O109": [10.85, 10.05, 7.87], "Pb110": [9.87, 7.44, 2.89]}}]}